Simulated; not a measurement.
{"formula": "ScTi9N9", "space_group": "P-1", "property": "relaxed structure and formation energy", "method": {"name": "r²SCAN", "program": "dft", "known_error": "On compounds other than oxides and halides in our tests, it missed measured formation enthalpies by 0.06 eV per atom and volumes by 1.6% on average. Its competing phases and elements may have used any of our builds. Put on one zero, their energies agreed within 0.13 meV per atom in nine of ten, but about one magnetic run in fifty ended in another state."}, "notes": ["A learned potential took the relaxation's first steps, and DFT finished it. No distortion of lower symmetry was looked for, except any that an order of spins or orbitals brings, so the crystal may be unstable against one.", "The hull is built from a list of measured and predicted phases of these elements, in the same method. Most of those were relaxed by a learned potential and then loosely by DFT, which in a few left the potential's cell as it was.", "In our tests the cohesive energies of 22 transition metals missed by 0.4 eV per atom on average, and a compound carries its elements' errors in proportion.", "The states at the Fermi level are averaged over about 0.1 eV.", "A label such as Ti1 counts that element's sites, in the structure's order.", "The formation energy is relative to hcp Sc (ferromagnetic in r²SCAN, unlike the real metal; the moments lower that metal by about 40 meV per Sc atom), ω-Ti (lower in r²SCAN than its usual form) and N₂ molecules.", "Our list of phases has no other structure of this formula, so none was compared.", "The relaxed crystal is itself among the listed phases, one from the Materials Project."], "values": {"formation_energy_eV_per_atom": -1.899, "energy_above_hull_meV_per_atom": 18, "cohesive_energy_eV_per_atom": 6.6, "band_gap_eV": 0.0, "states_at_fermi_level_per_eV_per_atom": 0.4, "unenhanced_sommerfeld_coefficient_mJ_per_K2_per_mol_of_atoms": 0.93, "density_g_per_cm3": 5.19, "volume_Å3_per_atom": 10.13, "magnetic_order": "none", "dimensions_of_bonding": 3, "is_polar": false, "nearest_neighbours_Å": {"Ti–N": 2.05, "Sc–N": 2.17}, "neighbours": {"Sc": "6 N (2 at 2.17 and 4 at 2.18 Å) and 12 Ti at 2.94 to 3.03 Å [ScN₆ octahedron]", "Ti1 and Ti5": "6 N at 2.09 to 2.18 Å, 10 Ti at 2.93 to 3.10 Å and 2 Sc at 3.01 to 3.03 Å [TiN₆ octahedron]", "Ti2, Ti3 and Ti4": "5 N at 2.05 to 2.15 Å, 11 Ti at 2.92 to 3.14 Å and 1 Sc at 2.94 to 2.98 Å", "N1 and N2": "6 Ti at 2.09 to 2.15 Å", "N3 and N5": "5 Ti at 2.05 to 2.14 Å and 1 Sc at 2.17 to 2.18 Å", "N4": "5 Ti at 2.10 to 2.18 Å and 1 Sc at 2.18 Å"}, "lowest_mixture_of_other_formulas": [{"formula": "Ti6N5", "space_group": "C2/m", "share_of_atoms": 0.579, "formation_energy_eV_per_atom": -1.854, "structure_is_from": "Alexandria"}, {"formula": "TiN", "space_group": "Fm-3m", "share_of_atoms": 0.21, "formation_energy_eV_per_atom": -1.943, "structure_is_from": "the Materials Project"}, {"formula": "ScTiN2", "space_group": "R-3m", "share_of_atoms": 0.21, "formation_energy_eV_per_atom": -2.065, "structure_is_from": "Alexandria"}], "energy_above_that_mixture_meV_per_atom": 18}, "structure": {"cell": {"a": 5.2, "b": 6.016, "c": 6.737, "alpha": 77.11, "beta": 75.06, "gamma": 73.17}, "sites": [["Sc", "1a", 0, 0, 0], ["Ti", "1c", 0, 0.5, 0], ["Ti", "2i", 0.1864, 0.297, 0.6015], ["Ti", "2i", 0.1913, 0.8074, 0.6059], ["Ti", "2i", 0.3924, 0.6034, 0.1905], ["Ti", "2i", 0.3968, 0.1009, 0.2067], ["N", "1f", 0.5, 0, 0.5], ["N", "2i", 0.098, 0.4005, 0.3006], ["N", "2i", 0.1016, 0.8974, 0.3066], ["N", "2i", 0.3065, 0.2051, 0.8962], ["N", "2i", 0.3067, 0.6933, 0.8984]], "relaxed_in": "r²SCAN", "before_relaxation": {"source": "a calculated one from the Materials Project", "space_group": "P-1", "cell": {"a": 5.212, "b": 6.03, "c": 6.75, "alpha": 77.1, "beta": 75.06, "gamma": 73.18}, "sites": [["Sc", "1a", 0, 0, 0], ["Ti", "1c", 0, 0.5, 0], ["Ti", "2i", 0.1868, 0.2972, 0.6013], ["Ti", "2i", 0.1917, 0.8069, 0.6058], ["Ti", "2i", 0.3926, 0.6033, 0.1907], ["Ti", "2i", 0.3968, 0.1012, 0.2064], ["N", "1f", 0.5, 0, 0.5], ["N", "2i", 0.098, 0.4006, 0.3006], ["N", "2i", 0.1018, 0.8975, 0.3069], ["N", "2i", 0.3067, 0.2053, 0.8959], ["N", "2i", 0.3068, 0.6933, 0.8981]]}}, "notes_on_the_results": {"notes": ["Through its 6 N, Sc shares edges with 12 Ti, and corners with 6 Ti. Through its 5 to 6 N, each Ti shares edges with 1 to 2 Sc and 7 to 10 Ti, and corners with 0 to 2 Sc and 6 to 9 Ti (Ti–N–Ti 93 to 180°).", "No lower state came from starting with parallel spins."]}, "run_times": {"relaxation_and_ground_state": ["The learned potential PET-MAD, first guess at the structure, which DFT may not use (19 atoms): 10 s on 4 vCPUs (Intel Xeon).", "r²SCAN single point, 5 runs (19 atoms): from 8 s (48 k-points, spin-polarised) to 25 s (480 k-points) on 16 vCPUs (AMD EPYC), summing to 75 s.", "r²SCAN relaxation (19 atoms, 210 k-points, 6 steps): 21 s on 16 vCPUs (AMD EPYC).", "r²SCAN single point with band energies (19 atoms, 240 k-points, bands at 634 k-points): 37 s on 16 vCPUs (AMD EPYC).", "Together these used 36 vCPU-minutes."]}}